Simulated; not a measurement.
{"formula": "IrPTe", "space_group": "Pbca", "property": "point defect", "of": {"defect": "N on P's site"}, "method": {"name": "HSE06 supercell at one k-point, with the atoms held where r²SCAN left them after a search in PBEsol, and corrected for its size", "program": "VASP 6.6.1, with our DFT code for the band gap and the permittivities, and pydefect 0.10.1 for the correction"}, "notes": ["Charges from +2 to −2 were calculated, in a supercell of 96 atoms whose images lie 12.2 Å apart. There, at one mean-value k-point, away from Γ, VASP relaxed 17 defect structures with PBEsol, and then, with r²SCAN, the best at each charge that the defect held. A relaxation stops, often at its first step in the second functional, once it is predicted to gain under 4 meV more in the first or 8 meV in the second, and that gain is counted. One that runs out of steps may have up to 50 meV left. The size correction (after Kumagai and Oba) uses a static permittivity of 20 to 24 by axis.", "VASP then ran HSE06 on three of the defect's structures and on the perfect cell, with the atoms held. Those are the states that were stable in r²SCAN or might become so, and the hybrid hasn't tested any other charge. The valence-band top is the perfect cell's highest level, moved by r²SCAN's step from its k-point to the true top, and the gap of 1.5 eV is HSE06's by our DFT code. These values leave out spin–orbit coupling, which hardly changes the ground state's gap.", "An electron that might trap itself beside it wasn't sought. Only the nearest neighbours are listed, so longer bonds may be left out.", "The remaining notes are on the crystal's structure and ground state.", "A real form can lie above another if it is made at high pressure or temperature. DFT can also misrank two forms, as r²SCAN puts rutile above anatase, and hcp Co above bcc."], "caution": "The crystal's structure or ground state is in some doubt; see the notes after the results.", "structure": {"cell": {"a": 6.069, "b": 6.089, "c": 12.305}, "sites": [["Ir", "8c", 0.0209, 0.174, 0.1418], ["P", "8c", 0.123, 0.5455, 0.1898], ["Te", "8c", 0.1197, 0.2112, 0.9271]], "relaxed_in": "r²SCAN", "starting_structure": "a calculated one from the Materials Project"}, "values": {"host_band_gap_eV": 1.53, "stable_charges": [0], "transition_levels": []}, "ground_state": {"method": "r²SCAN", "program": "our DFT code", "energy_above_hull_meV_per_atom": 36, "magnetic_order": "none"}, "notes_on_the_results": {"notes": ["The defect is neutral at every Fermi level, with no level found in the gap. No positive state was found to be stable in the gap. No negative state was found to be stable in the gap (though the crossing (0/−1) lies only 0.09 eV inside the conduction band).", "Counting from the valence-band top, the study from r²SCAN's energies, in the same gap, has no level in the gap.", "At a charge of 0, it has 1 Te at 2.15 Å and 3 Ir at 2.28 to 2.55 Å, where P had 3 Ir at 2.37 to 2.42 Å and 1 Te at 2.54 Å.", "The remaining notes are on the crystal's structure and ground state.", "Another structure of this formula, one built by analogy with a form of IrAsTe, in space group P2_13, lies 28 meV per atom below the crystal.", "Without spin–orbit coupling, a narrow gap in r²SCAN of a compound of Sb, Te, Hg or Tl can be too wide as well as too narrow."], "on_the_method": {"known_error": "This sort of defect wasn't checked systematically, but donors' levels deeper than 0.1 eV were 0.3 eV from measured ones on average, and anion vacancies' 0.5 eV."}}, "run_times": {"this_property": ["Our DFT code, r²SCAN single point (24 atoms, 24 k-points): 15 s on 4 vCPUs (AMD EPYC).", "Our DFT code, HSE06 single point with band energies (24 atoms, 75 k-points, bands at 4 k-points): 6.2 min on 32 vCPUs (AMD EPYC).", "Our DFT code, r²SCAN single point with band energies (24 atoms, 75 k-points, bands at 4 k-points): 10 s on 16 vCPUs (AMD EPYC).", "Our DFT code, r²SCAN DFPT Γ-point phonons, permittivity and Born charges with their ground state (24 atoms, 48 k-points, further k-points of its own for the field's response): 3.3 min on 16 vCPUs (AMD EPYC).", "pydefect, finite-size charge corrections, 19 runs: 2 to 3 s each on 4 vCPUs, summing to 43 s.", "Its runs, timed or not, include those on the perfect crystal, and the semilocal search for the defect's structures."]}}